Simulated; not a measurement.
{"formula": "Cu3Au2Si", "space_group": "Cm", "property": "orbital make-up of the electronic states", "method": {"name": "r²SCAN, with Löwdin's projections of the states", "program": "our DFT code", "known_error": "In our tests on 61 crystals, our DFT code and VASP agreed within 0.05 eV on a centre and 1 point on a share nine times in ten, but another choice of orbitals often changes a share by 10 to 60% of itself, and typically moves a centre by 0.1 eV, or by 0.3 for an early metal's d and 0.7 for a metal's p."}, "notes": ["Our DFT code projects the states on free atoms' orbitals, made orthogonal by Löwdin's method, and our own script averages over energy, so counts and shares are approximate.", "A shell's centre is the mean energy of the middle 80% of its filled states, over all its element's atoms, and its marks are the means around their 10% and 90% points. Its count includes its share of the bonds, so a formally empty shell has one too.", "Energies are from the Fermi level, and states are counted down to −12 eV, or −17 for Si 3p. A shell may have gaps between its marks, so its centre is a mean and needn't be a level. Weight in a distant band can pull a mark far out, and the centre too.", "Densities of states are of both spins, and are converged to about 5%, except beside narrow peaks and in dips. Those at the Fermi level are averaged over about 0.1 eV, so beside a steep edge they take in its tail.", "These states are calculated without spin–orbit coupling, which would split Au 5d."], "caution": "Some of these results are doubtful; see the notes after them.", "values": {"filled_shells": {"Cu 3d": {"electrons_per_atom": 9.8, "centre_eV": -3.08, "lower_mark_eV": -4.7, "upper_mark_eV": -2.1}, "Au 5d": {"electrons_per_atom": 9.7, "centre_eV": -5.45, "lower_mark_eV": -7.0, "upper_mark_eV": -2.9}, "Si 3p": {"electrons_per_atom": 3.3, "centre_eV": -4.64, "lower_mark_eV": -7.9, "upper_mark_eV": -0.7}}, "states_at_the_fermi_level_per_eV_per_atom": 0.28, "mean_states_per_eV_per_atom_in_ranges_from_the_fermi_level": {"−1.5 to 0 eV": 0.32, "−0.3 to 0 eV": 0.27, "0 to 0.3 eV": 0.27, "0 to 1.5 eV": 0.27}, "shares_at_the_fermi_level_percent": {"Si 3p": 28, "Cu 3d": 17, "Au 5d": 11, "the rest": 44}, "states_at_the_fermi_level_per_eV_per_atom_of_its_element": {"Cu 3d": 0.093, "Au 5d": 0.095, "Si 3p": 0.47}}, "structure": {"cell": {"a": 8.694, "b": 3.743, "c": 5.74, "beta": 115.34}, "sites": [["Cu", "2a", 0, 0, 0], ["Cu", "2a", 0.0383, 0, 0.4626], ["Cu", "2a", 0.3605, 0, 0.154], ["Au", "2a", 0.6512, 0, 0.8306], ["Au", "2a", 0.7212, 0, 0.3599], ["Si", "2a", 0.3405, 0, 0.703]], "relaxed_in": "r²SCAN", "starting_structure": "a calculated one from the Alexandria database"}, "ground_state": {"method": "r²SCAN", "program": "our DFT code", "energy_above_hull_meV_per_atom": 92, "magnetic_order": "none"}, "notes_on_the_results": {"notes": ["Within 1.5 eV of the Fermi level the density of states, per eV and atom and averaged over about 0.1 eV, is highest (0.41) at the lower end of that range. Within 1.5 eV of the Fermi level it is lowest (0.25) at +0.40 eV.", "The rest of the states lies in shells that aren't named, such as most elements' outer s, or in no orbital, as between the atoms. At the Fermi level it is so large that the named shells are a poor description. Most metals' empty p shells aren't projected on, so their neighbours' counts and shares take in part of that weight.", "The remaining notes are on the crystal's structure and ground state.", "The crystal's relaxation moved far from the starting structure."]}, "run_times": {"this_property": ["Our DFT code, r²SCAN single point with density of states (6 atoms, 847 k-points, 4,693-point k-mesh for the density of states): 2.2 min on 16 vCPUs (Intel Xeon)."]}}